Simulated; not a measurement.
{"formula": "DyMn4Al8", "space_group": "I4/mmm", "property": "relaxed structure and formation energy", "method": {"name": "r²SCAN", "program": "our DFT code", "known_error": "On magnetic metals in our tests, it missed measured formation enthalpies by 0.08 eV per atom and volumes by 2% on average. Its competing phases and elements may have used one too. Put on one zero, their energies agreed within 0.13 meV per atom in nine of ten, but about one magnetic run in fifty ended in another state."}, "notes": ["A learned potential took the relaxation's first steps, and DFT finished it. No distortion of lower symmetry was looked for, except any that an order of spins or orbitals brings, so the crystal may be unstable against one.", "The hull is built from a list of measured and predicted phases of these elements, in the same method. Most of those were relaxed by a learned potential and then loosely by DFT, which in a few left the potential's cell as it was.", "The states at the Fermi level are averaged over about 0.1 eV.", "A label such as Al1 counts that element's sites, in the structure's order.", "Our list of phases has no other structure of this formula, so none was compared.", "Dy is calculated as trivalent, with its 4f electrons held in the core, so their moment and levels are left out. Its PAW file is pslibrary's, regenerated with an added f projector that was set by agreement with VASP.", "Holding 4f in the core leaves false steps in formation energy from one lanthanide to the next. The energy above the hull mostly cancels these steps. A frozen 4f shell overstates the lanthanides' contraction. In our r²SCAN tests against measured cells, insulators' volumes were typically 2% too large with Pr or Nd and 1 to 2% too small with Dy to Tm, against 0.5% too large with Y, La or Lu.", "A non-collinear magnetic order, of which none was calculated, may be lower.", "r²SCAN can give a metal moments that are too large, or that the real one lacks, and can choose the wrong order."], "caution": "Some of these results are doubtful; see the notes after them.", "structure": {"cell": {"a": 8.885, "c": 5.084}, "sites": [["Dy", "2a", 0, 0, 0], ["Mn", "8f", 0.25, 0.25, 0.25], ["Al", "8i", 0.3419, 0, 0], ["Al", "8j", 0.279, 0.5, 0]], "relaxed_in": "r²SCAN", "before_relaxation": {"source": "a calculated one from the Materials Project", "space_group": "I4/mmm", "cell": {"a": 8.784, "c": 5.152}, "sites": [["Dy", "2a", 0, 0, 0], ["Mn", "8f", 0.25, 0.25, 0.25], ["Al", "8i", 0.3362, 0, 0], ["Al", "8j", 0.2757, 0.5, 0]]}}, "values": {"formation_energy_eV_per_atom": -0.371, "energy_above_hull_meV_per_atom": 0, "band_gap_eV": 0.0, "states_at_fermi_level_per_eV_per_atom": 0.3, "unenhanced_sommerfeld_coefficient_mJ_per_K2_per_mol_of_atoms": 0.7, "density_g_per_cm3": 4.95, "volume_Å3_per_atom": 15.44, "magnetic_order_without_4f_moments": "antiferromagnetic", "kind_of_order_is_decided_in_this_method": true, "net_moment_without_4f_moments_μB_per_formula_unit": 0.0, "dimensions_of_bonding": 3, "is_polar": false, "nearest_neighbours_Å": {"Mn–Mn": 2.54, "Mn–Al": 2.57, "Dy–Al": 3.04}, "neighbours": {"Dy": "12 Al (4 at 3.04 and 8 at 3.21 Å) and 8 Mn at 3.39 Å", "Mn": "2 Mn at 2.54 Å, 8 Al (4 at 2.57 and 4 at 2.69 Å) and 2 Dy at 3.39 Å [icosahedron]", "Al1": "4 Mn at 2.69 Å, 9 Al (5 at 2.76 to 2.85 and 4 at 3.23 Å) and 1 Dy at 3.04 Å", "Al2": "4 Mn at 2.57 Å, 6 Al (2 at 2.76, 2 at 2.78 and 2 at 2.85 Å) and 2 Dy at 3.21 Å [distorted icosahedron]"}, "lowest_mixture_of_other_formulas": [{"formula": "Mn3Al5", "space_group": "I4/mmm", "share_of_atoms": 0.615, "formation_energy_eV_per_atom": -0.283, "structure_is_from": "Alexandria"}, {"formula": "DyAl2", "space_group": "Fd-3m", "share_of_atoms": 0.231, "formation_energy_eV_per_atom": -0.591, "structure_is_from": "the Materials Project"}, {"formula": "MnAl", "space_group": "P4/mmm", "share_of_atoms": 0.154, "formation_energy_eV_per_atom": -0.324, "structure_is_from": "the Materials Project"}], "energy_above_that_mixture_meV_per_atom": -10}, "notes_on_the_results": {"notes": ["The formation energy is relative to hcp Dy (taken without spin, though weak 5d moments would lower it by about 20 meV per atom), antiferromagnetic δ-Mn (lower in r²SCAN than its usual form) and fcc Al.", "The relaxed crystal is itself among the listed phases, one from the Materials Project, and the Materials Project or the COD lists a sample in its space group.", "Against the structure on which the magnetic orders were first compared, the lowest one's relaxation strains the crystal by up to 2.3% and shifts atoms by up to 0.04 Å."]}, "run_times": {"relaxation_and_ground_state": ["The learned potential PET-OMat, first guess at the structure, which DFT may not use (13 atoms): 8 s on 4 vCPUs (AMD EPYC).", "Our DFT code, r²SCAN single point, 3 runs (13 atoms): from 9 s (256 k-points, light settings) to 15 s (256 k-points, spin-polarised, light settings) on 4 vCPUs (AMD EPYC), summing to 34 s.", "Our DFT code, r²SCAN single point, 12 runs (spin-polarised): from 8 s (13 atoms, 256 k-points, light settings) to 44 s (52 atoms, 64 k-points, light settings) on 16 vCPUs (AMD EPYC), summing to 3.9 min.", "Our DFT code, r²SCAN relaxation, 4 runs (spin-polarised): from 16 s (13 atoms, 180 k-points, 7 steps) to 22 s (26 atoms, 90 k-points, 6 steps) on 16 vCPUs (AMD EPYC), summing to 75 s.", "Our DFT code, r²SCAN single point with band energies (26 atoms, 250 k-points, bands at 77 k-points, spin-polarised): 37 s on 16 vCPUs (AMD EPYC).", "Together these used 96 vCPU-minutes."]}}